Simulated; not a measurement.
{"formula": "BaAg2SiTe3S", "space_group": "Cm", "property": "relaxed structure and formation energy", "method": {"name": "r²SCAN+rVV10", "program": "dft", "known_error": "On compounds with a large volume per atom in our tests, it missed measured formation enthalpies by 0.06 eV per atom and volumes by 1.7% on average. Its competing phases and elements may have used any of our builds. Put on one zero, their energies agreed within 0.13 meV per atom in nine of ten, but about one magnetic run in fifty ended in another state."}, "notes": ["A learned potential took the relaxation's first steps, and DFT finished it. No distortion of lower symmetry was looked for, except any that an order of spins or orbitals brings, so the crystal may be unstable against one.", "The values with spin–orbit coupling rest on a further run, with no atom moved. All the others leave it out.", "The hull is built from a list of measured and predicted phases of these elements, in the same method. Most of those were relaxed by a learned potential and then loosely by DFT, which in a few left the potential's cell as it was.", "In our tests the cohesive energies of 22 transition metals missed by 0.4 eV per atom on average, and a compound carries its elements' errors in proportion.", "A label such as Te1 counts that element's sites, in the structure's order.", "The formation energy is relative to fcc Ag, bcc Ba, diamond Si, trigonal Te and orthorhombic S₈.", "Our list of phases has no other structure of this formula, so none was compared.", "r²SCAN+rVV10 puts Cu's and Ag's filled d levels too high, so such a compound's gap is typically 0.6 to 1.1 eV too narrow, and can close."], "structure": {"cell": {"a": 8.87, "b": 10.448, "c": 6.552, "beta": 129.08}, "sites": [["Ag", "4b", 0, 0.24, 0], ["Ba", "2a", 0.4491, 0, 0.4528], ["Si", "2a", -0.0065, 0, 0.5405], ["Te", "2a", 0.6488, 0, 0.1205], ["Te", "4b", 0.1441, 0.1975, 0.5181], ["S", "2a", 0.0182, 0, 0.8829]], "relaxed_in": "r²SCAN+rVV10", "before_relaxation": {"source": "a calculated one from the Open Quantum Materials Database", "space_group": "Cm", "cell": {"a": 9.259, "b": 10.478, "c": 6.745, "beta": 130.46}, "sites": [["Ag", "4b", 0, 0.238, 0], ["Ba", "2a", 0.4588, 0, 0.4746], ["Si", "2a", 0.0014, 0, 0.5504], ["Te", "2a", 0.652, 0, 0.1428], ["Te", "4b", 0.146, 0.1967, 0.5176], ["S", "2a", 0.0408, 0, 0.8983]]}}, "values": {"formation_energy_eV_per_atom": -0.704, "energy_above_hull_meV_per_atom": 59, "cohesive_energy_eV_per_atom": 3.7, "band_gap_eV": 0.82, "gap_is_direct": true, "least_direct_gap_eV": 0.82, "density_g_per_cm3": 5.61, "volume_Å3_per_atom": 29.46, "magnetic_order": "none", "formation_energy_with_spin_orbit_eV_per_atom": -0.697, "band_gap_with_spin_orbit_eV": 0.82, "least_direct_gap_with_spin_orbit_eV": 0.82, "dimensions_of_bonding": 3, "is_polar": true, "nearest_neighbours_Å": {"Si–S": 2.11, "Si–Te": 2.51, "Ag–S": 2.66, "Ba–S": 3.25}, "neighbours": {"Ag": "1 S at 2.66 Å and 3 Te (1 at 2.79, 1 at 2.81 and 1 at 2.90 Å) [AgSTe₃, with angles of 92 to 149°]", "Ba": "2 S at 3.25 and 3.94 Å and 6 Te at 3.50 to 3.64 Å [BaS₂Te₆ triangular dodecahedron]", "Si": "1 S at 2.11 Å and 3 Te at 2.51 Å [SiSTe₃ tetrahedron, angles 105 to 114°]", "Te1": "1 Si at 2.51 Å, 2 Ag at 2.90 Å and 2 Ba at 3.54 and 3.57 Å", "Te2": "1 Si at 2.51 Å, 2 Ag at 2.79 and 2.81 Å and 2 Ba at 3.50 and 3.64 Å", "S": "1 Si at 2.11 Å, 2 Ag at 2.66 Å and 2 Ba at 3.25 and 3.94 Å"}, "shortest_distances_of_other_pairs_Å": {"Ag–Si": 3.89}, "lowest_mixture_of_other_formulas": [{"formula": "Ag8SiTe6", "space_group": "Pmn2_1", "share_of_atoms": 0.469, "formation_energy_eV_per_atom": -0.085, "structure_is_from": "Alexandria"}, {"formula": "Ba2SiTe2S2", "space_group": "P2_1/m", "share_of_atoms": 0.438, "formation_energy_eV_per_atom": -1.634, "structure_is_from": "OQMD"}, {"formula": "SiTe2", "space_group": "P2_1/c", "share_of_atoms": 0.094, "formation_energy_eV_per_atom": -0.082, "structure_is_by_analogy": true}], "energy_above_that_mixture_meV_per_atom": 59}, "notes_on_the_results": {"notes": ["Through its 3 Te and 1 S, Ag shares edges with 4 Ba, and corners with 4 Ag (Ag–S/Te–Ag 131 to 141°) and 4 Si. Through its 6 Te and 2 S, Ba shares edges with 8 Ag and 2 Si, and corners with 8 Ba and 4 Si. Through its 3 Te and 1 S, Si shares edges with 2 Ba, and corners with 8 Ag and 4 Ba.", "No moments survive from a start with parallel spins.", "The band gap is direct, at the zone-boundary point k = (1, 0, −0.5). Here k is in the reciprocal axes of the conventional cell."]}, "run_times": {"relaxation_and_ground_state": ["The learned potential PET-MAD, first guess at the structure, which DFT may not use (8 atoms): 9 s on 4 vCPUs (Intel Xeon).", "r²SCAN+rVV10 single point, 3 runs (8 atoms): from 17 s (60 k-points) to 30 s (168 k-points) on 4 vCPUs (AMD EPYC), summing to 65 s.", "r²SCAN+rVV10 relaxation (8 atoms, 48 k-points, 7 steps): 14 s on 16 vCPUs (AMD EPYC).", "r²SCAN+rVV10 single point with band energies (8 atoms, 105 k-points, bands at 161 k-points): 26 s on 16 vCPUs (Intel Xeon).", "r²SCAN+rVV10 single point with band energies, 2 runs (8 atoms, 105 k-points): 19 s (bands at 16 k-points) and 25 s (bands at 15 k-points) on 4 vCPUs (AMD EPYC).", "r²SCAN+rVV10+SOC single point with band energies (8 atoms, 60 k-points, bands at 9 k-points): 17 s on 16 vCPUs (AMD EPYC).", "Together these used 23 vCPU-minutes."]}}